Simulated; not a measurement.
{"material": "amorphous Y₂O₃", "defect": "interstitial Na", "method": "These results are calculated by density functional theory, in the hybrid HSE06 unless a key names another functional. The film is modelled by 6 periodic cells, with no surface, which were chosen from 12 for a low energy and a wide gap. First the learned potential PET-MAD-S 1.6 quenched them from the melt at about 600 K/ps, with springs to keep hot anions from pairing. r²SCAN then aged each by keeping whichever of over 100 local disturbances lowered it, and r²SCAN+rVV10 relaxed it to zero stress. Plain r²SCAN then relaxed its atoms once more. Each site is a random hollow of a cell. The film only relaxes about the defect, and isn't melted or annealed with it, so an impurity that was there during growth may be bonded otherwise. The search can move the defect by a bond or more, and to another place at each charge. Our plane-wave PAW DFT code relaxed each charge at fixed volume and spin, first in r²SCAN (500 eV) from distorted starts and from the neighbouring charges' structures, and then in HSE06 (450 eV) from the best of those, at the k-point (¼, ¼, ¼), with Γ too for the band edges. Spin–orbit coupling and zero-point motion are left out. Charged cells have Kumagai and Oba's correction, and vertical levels that of Gake et al., both in our own code, with the film's dielectric constants from perturbation theory in r²SCAN, at Γ in one to three of its cells.", "known_error": "In our tests, mostly on vacancies, H and main-group guests in oxides and nitrides, a site's thermodynamic level in HSE06 moved by 0.05 eV in VASP at the same structures (root mean square), by 0.2 in a cell four times as large, and by 0.2 with 60% more starts, which moved a mean of six sites by 0.1. Most hardly moved, and a few by 1 eV or more. Those starts moved HSE06's vertical levels by 0.4 eV, and formation energies in both HSE06 and r²SCAN by 0.2, apart from two sites in Si₃N₄. Where we compared them, HSE06's gaps of such cells lay from about 1.5 eV under measured ones (SiO₂ and AlN) to about 1 over (Nb₂O₅), so whether a level near an edge is in a real film's gap isn't settled.", "check_against_measurements": "In HSE06, eleven vertical levels in amorphous oxides were 0.9 eV from measured absorption, photoemission and detrapping energies (root mean square), which misses our bar of 0.6, though an absorption also has the attraction that these leave out. The error in a change was 1.2 eV, against 2.1 for predicting none. HSE06's thermodynamic levels in two silicate glasses failed against redox potentials in melts: under 80% of pairs were in order, and changes were worse than predicting none. A melt compensates each charge and these cells don't, and the errors follow the defect's charge, by about 1 eV for each unit.", "definitions": "A level is the Fermi level at which two relaxed charges are equal in energy, whatever barrier lies between them. A vertical level keeps the atoms of its first charge, and has no attraction between electron and hole. Each method's edges are its own highest filled and lowest empty levels of the same cell with nothing added. They can be tail states, and they and the film's own traps can lie on the miscoordinated atoms that a fast quench leaves. U is the level at which a charge gains an electron less that at which it loses one. It is given only at sites where every carrier is on or beside the defect, and the spin on the Na changes in both steps with no bond between anions made or broken, so its mean needn't be the difference of the mean levels. A carrier counts as spread if under about half of it lies in a sphere of 15 atoms' volume. So small a cell can't hold a shallow, hydrogen-like state. A state with no unpaired electron is spin-restricted. Each method has its own state of each charge, which is the lowest that it found, except that one with a spread carrier has to be 0.7 eV lower to count, and one with a carrier trapped elsewhere 0.5 eV. Charges that weren't tried can be lower, as the film itself can trap further carriers. A bond is any contact within 0.45 Å of the covalent radii's sum that no third atom bridges at over 80°. Formation energies have the Fermi level at the method's own valence edge, and exchange atoms with bcc Na. They leave out what the glass itself gained, where undoing the defect shows a gain. If the Na held all the change, its formal valence would be the charge. An atom's spin or share is that in its Voronoi cell.", "charges_tried": ["+1", "0"], "site": "1 of 6", "place_angstrom": [4.19, 10.43, 3.38], "the_host_cells_atoms_by_number_of_bonds_in_r2scan": {"O": {"3": 5, "4": 50, "5": 8}, "Y": {"5": 7, "6": 25, "7": 10}}, "structure_before_relaxing_made_from_the_r2scan_host": {"lattice_angstrom": [[11.447, -0.63, -0.244], [-0.638, 11.466, -0.022], [-0.244, -0.023, 11.673]], "positions_angstrom": {"O1": [-1.3, 8.05, 9.41], "O2": [4.0, 6.81, 1.07], "O3": [8.8, 2.86, 5.85], "O4": [5.78, 7.63, 10.73], "O5": [1.81, 8.59, 10.9], "O6": [0.43, 0.44, 5.36], "O7": [6.65, 5.48, 5.06], "O8": [5.07, 10.52, 9.45], "O9": [8.83, 3.55, 8.6], "O10": [-0.7, 9.16, 1.56], "O11": [3.19, 5.46, 10.07], "O12": [2.24, 10.98, 5.9], "O13": [8.28, -0.29, 6.14], "O14": [6.26, 0.09, 3.66], "O15": [3.52, 0.38, 0.17], "O16": [0.03, 3.44, 5.48], "O17": [-0.06, -0.43, 8.0], "O18": [3.64, 8.21, 5.31], "O19": [1.57, 3.21, 3.0], "O20": [1.84, 8.87, 2.62], "O21": [0.8, 0.23, 2.47], "O22": [4.72, 2.77, 2.0], "O23": [3.01, 5.08, 6.77], "O24": [7.94, 8.95, 0.89], "O25": [8.37, 0.71, 9.54], "O26": [5.53, 4.9, 7.53], "O27": [2.99, 2.26, 8.83], "O28": [9.39, 0.52, 3.33], "O29": [6.64, 1.1, 11.92], "O30": [5.51, 8.12, 3.34], "O31": [0.7, 2.22, -0.08], "O32": [1.08, 6.11, 1.84], "O33": [-0.35, 8.97, 4.67], "O34": [5.81, 2.56, 5.43], "O35": [0.27, 5.18, 10.81], "O36": [4.89, 10.85, 6.35], "O37": [9.27, 5.97, 3.02], "O38": [9.59, -0.06, 0.45], "O39": [6.35, 5.49, 1.85], "O40": [11.61, 1.63, 8.48], "O41": [9.11, 3.28, -0.02], "O42": [0.09, 5.55, 8.01], "O43": [2.23, 10.83, 8.69], "O44": [5.15, 9.82, 0.6], "O45": [5.81, 1.82, 8.56], "O46": [5.98, 4.23, 10.79], "O47": [6.59, 8.0, 6.32], "O48": [10.36, 3.0, 2.43], "O49": [-0.21, 10.53, -0.76], "O50": [1.36, 8.22, 7.58], "O51": [3.91, 5.42, 4.12], "O52": [2.92, 2.34, 5.83], "O53": [8.22, 9.22, 4.02], "O54": [7.69, 6.01, 8.68], "O55": [8.14, 9.51, 9.65], "O56": [3.49, 0.3, 3.05], "O57": [7.76, 3.11, 3.06], "O58": [9.33, 6.18, -0.13], "O59": [0.42, 6.11, 4.71], "O60": [4.09, 7.62, 8.34], "O61": [9.28, 5.51, 5.91], "O62": [2.62, 3.92, 0.46], "O63": [9.37, 8.07, 6.42], "Y64": [1.16, 10.48, 4.11], "Y65": [1.22, 10.2, 0.86], "Y66": [7.77, 1.39, 4.68], "Y67": [0.34, 4.14, 1.16], "Y68": [1.62, 0.89, 7.28], "Y69": [4.86, 6.48, 6.02], "Y70": [3.28, 9.46, 7.07], "Y71": [6.36, 11.52, 7.91], "Y72": [11.13, 6.74, 6.16], "Y73": [5.57, 5.92, 9.46], "Y74": [9.8, 5.29, 9.64], "Y75": [4.41, 0.82, 4.96], "Y76": [7.59, 4.46, 6.9], "Y77": [2.62, 1.95, 1.62], "Y78": [8.35, 4.93, 1.28], "Y79": [1.99, 4.41, 4.89], "Y80": [5.32, 0.27, 1.66], "Y81": [4.69, 4.58, 0.61], "Y82": [-2.12, 10.66, 2.46], "Y83": [8.75, 1.7, 1.48], "Y84": [0.02, 1.93, 3.84], "Y85": [0.39, 9.52, 9.13], "Y86": [10.55, 3.02, 7.24], "Y87": [8.13, 7.09, 4.72], "Y88": [9.85, 4.14, 4.25], "Y89": [2.1, 6.53, 0.02], "Y90": [10.53, 0.22, 10.05], "Y91": [3.43, 7.42, 3.22], "Y92": [7.4, 2.61, 10.11], "Y93": [9.57, 10.1, 5.76], "Y94": [6.12, 7.79, 1.3], "Y95": [7.08, 10.56, -0.57], "Y96": [2.21, 6.3, 8.28], "Y97": [4.32, 3.16, 7.29], "Y98": [4.16, 0.7, 9.82], "Y99": [1.54, 3.42, 10.1], "Y100": [4.05, 8.82, 10.4], "Y101": [8.08, 8.0, 8.1], "Y102": [6.09, 9.63, 4.83], "Y103": [5.78, 4.07, 3.63], "Y104": [9.33, 8.27, 11.15], "Y105": [-0.12, 7.55, 2.96], "Na106": [4.19, 10.43, 3.38]}}, "gap_in_hse06_ev": 5.4, "gap_in_r2scan_ev": 4.39, "levels": [{"charges": "+1/0", "above_valence_edge_in_hse06_ev": 4.64, "below_conduction_edge_in_hse06_ev": 0.77, "above_valence_edge_in_r2scan_ev": 3.8, "notes_on_hse06": ["Here a carrier lies mainly on the film's atoms beyond the defect's first neighbours at charge 0, in a trap that the film has anyway or that the defect made."]}], "states_in_hse06": [{"charge": "+1", "unpaired_electrons": 0, "lowest_of_the_charges_tried_at_fermi_levels": "below 4.64 eV", "formation_energy_in_r2scan_ev": -2.47, "correction_included_in_hse06_ev": 0.16, "bonds_of_the_added_Na": "O at 2.19, O at 2.23, O at 2.28, O at 2.30, O at 2.59 Å", "unpaired_electrons_tried_in_either_method": [0], "starts": {"HSE06": 1, "r²SCAN": 7}, "largest_force_ev_per_angstrom": 0.012, "relaxed_positions_of_atoms_that_moved_over_0.15_angstrom": {"O2": [3.89, 6.72, 1.25], "O4": [5.59, 7.53, 10.91], "O16": [-0.05, 3.58, 5.39], "O18": [3.58, 8.03, 5.44], "O30": [5.21, 8.21, 3.37], "O46": [6.1, 4.31, 10.87], "O51": [3.98, 5.26, 4.21], "O55": [8.0, 9.44, 9.65], "O59": [1.0, 6.4, 4.62], "O61": [9.45, 5.41, 5.86], "Y72": [11.28, 6.67, 6.07], "Y78": [8.27, 4.97, 1.14], "Y80": [5.4, 0.64, 1.59], "Y88": [9.59, 3.98, 4.16], "Y91": [3.1, 7.13, 3.39], "Y94": [6.0, 7.78, 1.42], "Na106": [3.89, 9.78, 2.6]}}, {"charge": "0", "unpaired_electrons": 1, "carriers": "some trapped elsewhere in the film", "lowest_of_the_charges_tried_at_fermi_levels": "above 4.64 eV", "formation_energy_in_r2scan_ev": 1.33, "bonds_of_the_added_Na": "O at 2.20, O at 2.23, O at 2.28, O at 2.28, O at 2.60 Å", "atoms_with_most_spin": [{"atom": "Y98", "spin": 0.22, "from_the_added_atom_angstrom": 5.1, "bonds": "O at 2.17, O at 2.22, O at 2.29, O at 2.31, O at 2.38 Å"}, {"atom": "Y81", "spin": 0.15, "from_the_added_atom_angstrom": 5.7, "bonds": "O at 2.20, O at 2.25, O at 2.27, O at 2.32, O at 2.44, O at 2.58 Å"}, {"atom": "Y99", "spin": 0.13, "from_the_added_atom_angstrom": 7.1, "bonds": "O at 2.22, O at 2.26, O at 2.30, O at 2.30, O at 2.33, O at 2.55 Å"}], "unpaired_electrons_tried_in_either_method": [1], "starts": {"HSE06": 2, "r²SCAN": 12}, "largest_force_ev_per_angstrom": 0.04, "relaxed_positions_of_atoms_that_moved_over_0.15_angstrom": {"O2": [3.9, 6.72, 1.27], "O4": [5.56, 7.6, 10.88], "O16": [-0.04, 3.6, 5.39], "O18": [3.62, 8.08, 5.43], "O27": [2.97, 2.2, 8.68], "O29": [6.76, 1.2, 11.9], "O30": [5.22, 8.24, 3.35], "O32": [0.9, 6.16, 1.71], "O33": [-0.47, 9.04, 4.55], "O35": [0.35, 5.18, 10.67], "O42": [0.13, 5.63, 7.89], "O46": [6.32, 4.45, 10.95], "O51": [3.98, 5.3, 4.25], "O59": [1.01, 6.43, 4.58], "O61": [9.43, 5.45, 5.82], "O62": [2.53, 4.09, 0.57], "Y72": [11.28, 6.7, 6.04], "Y78": [8.23, 4.99, 1.04], "Y80": [5.38, 0.66, 1.57], "Y88": [9.59, 4.0, 4.13], "Y91": [3.13, 7.17, 3.41], "Y94": [5.98, 7.77, 1.4], "Y99": [1.7, 3.4, 10.11], "Na106": [3.88, 9.8, 2.57]}}]}